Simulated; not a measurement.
{"material": "amorphous SiO₂/largely crystalline HfO₂ with an oxide layer of 75% W and 25% Ce", "family": "dipole layers between amorphous silica and largely crystalline hafnia", "design": {"dopant": "W", "codopant": "Ce", "share": 25}, "added_cations_1e14_per_cm2": {"Ce": 1.81, "W": 5.44}, "method": "Learned potentials made this structure. NEP89 quenched the two films, and PET-MAD relaxed them, and then, with every mass set to 25 u, melted the middle of the stack at 5000 K, held it at 3200 K for 4.5 ps, cooled it to 1400 K in 9 ps and then to 100 K, and relaxed it. r²SCAN at 500 eV (PAW, Γ point, dipole correction) then relaxed it for up to 12 steps, towards 0.12 eV/Å. Atoms tagged 0 stayed where the potentials put them, and those tagged 2 moved as one body. The undoped stacks' and crystalline oxides' values were calculated beforehand in the DFT code, with the same PAW files. A threshold shift is the vacuum step of a blank, which is the same stack with a layer of HfO₂, less this stack's.", "check_against_measurements": "This method missed its check: for six elements, differences between mean shifts were 0.32 V off, where 0.25 was allowed and predicting no change gives 0.44. That supports a large change's direction, and not its size. The other quantities are unchecked. No measured shift was compared for Ce. No measured shift was compared for W.", "limits": "There is no silicon channel, gate metal or fixed charge, and the layer was put at the interface by hand. The potentials have no explicit long-range electrostatics. PET-MAD's energies favour large dipoles more than r²SCAN's do, so it probably exaggerates differences between layers. The slab's free faces can set its gap. The melt's height is fixed by an assumed volume for each oxide, which the added thickness mostly repeats.", "note": "This is one small glass. Its step scatters from glass to glass by 0.6 to 1.2 V, depending on the layer, so only the mean of many is a prediction. A state's shares are as the DFT code divides it among the atoms, and another division would give other shares.", "zero_of_the_shifts": "The blank only adds HfO₂ to HfO₂, which should shift nothing, yet its vacuum step lies 0.26 ± 0.05 V from that of the stack with no layer, for an unknown cause. So the zero of these shifts is unsure by about that much, and those from the blank were mostly more negative than the measured ones.", "threshold_shift_of_all_cells_V": {"mean": -0.38, "standard_error": 0.066, "cells": 123, "mean_from_the_stack_with_no_layer": -0.108}, "r2SCAN": {"vacuum_step_hafnia_less_silica_eV": -0.46, "slab_gap_eV": 1.339, "highest_filled_state_shares": {"O": 0.95, "Si": 0.0, "Hf": 0.04, "Ce": 0.0, "W": 0.0}, "lowest_empty_state_shares": {"O": 0.05, "Si": 0.0, "Hf": 0.0, "Ce": 0.95, "W": 0.0}, "threshold_shift_V": -0.879, "largest_force_left_eV_per_angstrom": 0.191, "dopants": {"Ce": {"effective_coordination_number": 4.49, "oxygen_bond_angstrom": 2.2, "share_of_its_oxygens_on_Si": 0.45, "share_of_its_oxygens_on_Hf": 0.45}, "W": {"effective_coordination_number": 4.44, "oxygen_bond_angstrom": 1.836, "share_of_its_oxygens_on_Si": 0.26, "share_of_its_oxygens_on_Hf": 0.48}}, "Si_O_Si_bridges": 42, "oxygens_on_one_Si": 12, "O_O_bonds": 0}, "structure_from_the_learned_potentials": {"cell_angstrom": [10.5, 10.5, 31.0], "elements": "O Si O O O O Si O O O Si O O O Si O O Si O Si O Si O O O Si O Si Si O Si Si O O O O Si O O O O O Si O O O O O Si Si Si Si O O O O O O O O Si O O Si Si Si O O Si O Si O Hf O O O Hf Hf Hf O O O Hf Hf O O O Hf Hf O O Hf O O O O Hf O O Hf Hf Hf O O O O O O Hf O Hf O O O O O Hf O Hf Hf O Hf O Hf O O O O O O Hf O Hf O O O O O Hf Hf O O O O O O O O Ce W W O O O O Ce O W O W O O O O O O O O O W O O W O", "tags": "101011110110010110111010100010111101110000100001001010100100000101101100222222211122122112121111122112221122211121212121212121212211221212111211111111111111111111111111111111", "positions_angstrom": [[6.14, 4.227, 16.169], [9.276, 6.598, 9.033], [0.23, 1.55, 10.521], [2.996, 5.014, 5.316], [8.816, 10.119, 10.402], [10.081, 5.384, 15.045], [2.634, 1.296, 14.408], [6.343, 7.734, 14.877], [1.563, 6.036, 7.047], [8.625, 6.399, 10.539], [9.56, 0.774, 11.353], [9.256, 2.443, 7.6], [2.486, 1.594, 9.04], [6.435, 1.391, 16.428], [8.118, 1.306, 7.489], [7.88, 9.84, 14.21], [3.936, 5.695, 12.501], [5.619, 5.34, 8.587], [3.887, 1.12, 11.2], [4.37, 10.219, 10.543], [10.004, 2.995, 13.996], [3.418, 9.474, 7.57], [4.836, 3.441, 11.891], [8.483, 7.932, 8.514], [4.279, 7.633, 16.623], [4.455, 5.193, 6.018], [5.246, 6.572, 5.656], [1.819, 4.564, 6.383], [4.917, 8.305, 15.334], [4.248, 5.209, 7.676], [3.138, 8.986, 12.987], [1.366, 2.477, 9.835], [2.775, 2.451, 13.28], [1.212, 1.075, 15.15], [0.328, 7.123, 8.979], [8.27, 7.425, 13.141], [7.855, 8.252, 14.538], [2.302, 3.25, 10.927], [0.644, 3.569, 8.887], [4.739, 2.2, 7.733], [10.146, 8.079, 6.605], [4.772, 8.794, 6.994], [8.127, 6.2, 12.088], [6.522, 4.073, 8.068], [7.016, 1.912, 6.455], [3.622, 9.763, 9.172], [6.17, 6.789, 8.114], [6.001, 10.286, 10.525], [5.922, 2.996, 6.976], [5.887, 7.631, 6.741], [7.427, 0.527, 10.321], [8.675, 8.676, 7.089], [1.887, 7.887, 12.746], [8.685, 10.321, 7.138], [10.091, 0.374, 12.794], [0.257, 4.085, 6.28], [2.465, 3.141, 6.904], [9.055, 4.987, 12.602], [2.119, 8.528, 7.423], [7.323, 1.287, 8.904], [10.026, 3.853, 7.733], [3.101, 0.407, 6.837], [5.366, 3.873, 5.716], [5.213, 4.997, 11.682], [0.922, 7.451, 7.486], [10.158, 4.509, 13.63], [8.057, 1.572, 11.465], [9.201, 5.213, 8.134], [3.466, 2.547, 11.82], [5.172, 5.339, 10.116], [3.167, 1.871, 7.585], [7.318, 8.254, 6.251], [9.695, 2.399, 24.155], [8.34, 9.403, 25.615], [3.089, 5.899, 25.625], [8.339, 5.898, 25.617], [9.708, 5.898, 24.148], [7.038, 4.146, 25.254], [9.707, 9.4, 24.146], [6.725, 2.906, 21.417], [4.916, 9.901, 15.483], [1.332, 8.772, 15.294], [1.793, 7.648, 25.255], [7.044, 7.649, 25.246], [1.651, 5.866, 21.884], [8.281, 0.663, 23.665], [5.89, 2.401, 25.683], [2.761, 3.558, 18.312], [8.174, 7.481, 21.519], [3.031, 4.141, 23.674], [6.996, 5.689, 21.357], [1.785, 0.651, 25.262], [0.454, 8.809, 17.779], [9.003, 9.286, 21.824], [8.404, 9.411, 18.833], [1.58, 9.226, 21.885], [5.117, 9.555, 20.159], [0.637, 2.399, 25.684], [5.56, 4.146, 23.87], [5.303, 2.248, 20.283], [2.887, 4.161, 21.604], [4.455, 5.899, 24.152], [0.312, 4.146, 23.872], [5.9, 5.904, 25.675], [9.186, 7.093, 19.812], [1.643, 2.478, 21.603], [3.044, 7.651, 23.671], [5.559, 0.653, 23.87], [4.443, 2.4, 24.162], [4.192, 2.534, 22.036], [2.338, 0.515, 21.686], [2.475, 6.048, 15.112], [5.901, 9.398, 25.676], [8.73, 7.985, 15.876], [5.57, 7.651, 23.858], [6.439, 8.012, 20.595], [7.038, 0.652, 25.254], [0.336, 0.624, 20.722], [4.455, 9.401, 24.154], [9.169, 7.877, 17.851], [3.081, 2.402, 25.643], [2.704, 7.669, 21.564], [8.282, 4.14, 23.666], [8.249, 4.027, 21.594], [0.648, 5.902, 25.679], [1.075, 3.86, 16.934], [3.089, 9.402, 25.626], [4.178, 4.081, 19.942], [0.311, 0.653, 23.871], [3.03, 0.663, 23.676], [5.406, 6.188, 20.279], [4.208, 5.922, 21.938], [1.786, 4.146, 25.261], [8.332, 2.401, 25.634], [1.554, 7.359, 19.836], [0.322, 7.65, 23.862], [1.56, 4.248, 19.898], [8.295, 7.651, 23.661], [8.62, 0.104, 20.334], [0.282, 5.882, 20.347], [9.164, 1.801, 19.412], [0.647, 9.396, 25.678], [9.595, 4.172, 19.972], [9.497, 5.896, 22.032], [4.191, 9.278, 21.989], [3.724, 1.675, 15.52], [1.104, 5.113, 12.991], [6.598, 5.604, 12.202], [2.561, 7.395, 17.842], [2.459, 6.254, 13.426], [10.085, 4.818, 16.78], [6.564, 0.452, 20.444], [2.606, 10.314, 17.208], [0.279, 6.172, 17.864], [8.822, 3.506, 16.968], [9.107, 1.043, 14.603], [6.113, 5.739, 18.471], [4.875, 0.793, 16.812], [3.785, 0.662, 20.271], [7.043, 4.416, 17.598], [3.928, 7.978, 14.007], [3.086, 5.439, 17.846], [6.638, 3.135, 18.775], [9.759, 0.238, 16.42], [9.61, 2.586, 21.996], [4.252, 2.177, 18.048], [4.032, 7.722, 19.797], [3.936, 9.063, 11.601], [1.335, 2.099, 18.779], [0.211, 2.449, 20.173], [5.173, 10.098, 18.165], [2.852, 10.417, 13.564], [1.023, 10.03, 16.436], [8.443, 5.821, 17.417]]}, "structure_after_r2SCAN": {"cell_angstrom": [10.5, 10.5, 31.0], "elements": "O Si O O O O Si O O O Si O O O Si O O Si O Si O Si O O O Si O Si Si O Si Si O O O O Si O O O O O Si O O O O O Si Si Si Si O O O O O O O O Si O O Si Si Si O O Si O Si O Hf O O O Hf Hf Hf O O O Hf Hf O O O Hf Hf O O Hf O O O O Hf O O Hf Hf Hf O O O O O O Hf O Hf O O O O O Hf O Hf Hf O Hf O Hf O O O O O O Hf O Hf O O O O O Hf Hf O O O O O O O O Ce W W O O O O Ce O W O W O O O O O O O O O W O O W O", "tags": "101011110110010110111010100010111101110000100001001010100100000101101100222222211122122112121111122112221122211121212121212121212211221212111211111111111111111111111111111111", "positions_angstrom": [[6.512, 3.508, 15.881], [9.276, 6.598, 9.033], [0.246, 1.563, 10.532], [2.996, 5.014, 5.316], [8.916, 10.094, 10.264], [10.273, 4.984, 14.803], [2.931, 0.991, 14.391], [6.657, 7.295, 14.649], [1.563, 6.036, 7.047], [8.659, 6.314, 10.507], [9.631, 0.674, 11.323], [9.256, 2.443, 7.6], [2.486, 1.594, 9.04], [6.837, 0.777, 16.247], [8.118, 1.306, 7.489], [8.304, 9.407, 14.281], [4.148, 5.373, 12.552], [5.619, 5.34, 8.587], [3.939, 0.935, 11.172], [4.484, 10.082, 10.503], [10.344, 2.626, 13.742], [3.418, 9.474, 7.57], [4.997, 3.2, 11.716], [8.483, 7.932, 8.514], [4.635, 7.131, 16.381], [4.455, 5.193, 6.018], [5.246, 6.572, 5.656], [1.819, 4.564, 6.383], [5.234, 7.846, 15.105], [4.248, 5.209, 7.676], [3.376, 8.713, 12.874], [1.386, 2.476, 9.853], [3.035, 2.21, 13.31], [1.518, 0.725, 15.14], [0.328, 7.123, 8.979], [8.66, 6.996, 13.141], [8.204, 7.811, 14.518], [2.382, 3.127, 10.981], [0.644, 3.569, 8.887], [4.739, 2.2, 7.733], [10.146, 8.079, 6.605], [4.772, 8.794, 6.994], [8.339, 5.866, 12.037], [6.522, 4.073, 8.068], [7.016, 1.912, 6.455], [3.622, 9.763, 9.172], [6.17, 6.789, 8.114], [6.108, 10.166, 10.44], [5.922, 2.996, 6.976], [5.887, 7.631, 6.741], [7.505, 0.461, 10.279], [8.675, 8.676, 7.089], [2.126, 7.634, 12.568], [8.685, 10.321, 7.138], [10.188, 0.121, 12.696], [0.257, 4.085, 6.28], [2.465, 3.141, 6.904], [9.311, 4.6, 12.311], [2.119, 8.528, 7.423], [7.323, 1.287, 8.904], [10.026, 3.853, 7.733], [3.101, 0.407, 6.837], [5.366, 3.873, 5.716], [5.394, 4.761, 11.644], [0.922, 7.451, 7.486], [10.405, 4.142, 13.375], [8.119, 1.435, 11.479], [9.201, 5.213, 8.134], [3.584, 2.367, 11.795], [5.251, 5.312, 10.136], [3.167, 1.871, 7.585], [7.318, 8.254, 6.251], [9.992, 1.47, 23.854], [8.638, 8.474, 25.314], [3.387, 4.969, 25.324], [8.637, 4.969, 25.316], [10.005, 4.968, 23.847], [7.336, 3.217, 24.953], [10.005, 8.471, 23.845], [6.946, 2.182, 21.167], [5.26, 9.448, 15.188], [1.418, 8.483, 14.979], [2.09, 6.719, 24.954], [7.342, 6.72, 24.945], [2.005, 4.987, 21.596], [8.579, -0.266, 23.364], [6.188, 1.472, 25.382], [3.156, 2.846, 17.889], [8.553, 6.627, 21.231], [3.329, 3.212, 23.373], [7.416, 4.82, 20.944], [2.083, -0.278, 24.961], [0.923, 8.21, 17.597], [9.444, 8.408, 21.652], [8.886, 8.732, 18.918], [2.012, 8.412, 21.568], [5.546, 8.712, 19.924], [0.935, 1.47, 25.383], [5.858, 3.217, 23.569], [5.63, 1.412, 19.995], [3.232, 3.321, 21.277], [4.753, 4.97, 23.851], [0.609, 3.217, 23.571], [6.197, 4.975, 25.374], [9.661, 6.303, 19.599], [1.865, 1.716, 21.234], [3.342, 6.722, 23.37], [5.857, -0.276, 23.569], [4.741, 1.471, 23.86], [4.408, 1.586, 21.69], [2.686, -0.262, 21.37], [2.56, 5.852, 15.026], [6.198, 8.468, 25.375], [8.982, 7.433, 15.881], [5.868, 6.721, 23.557], [6.825, 7.156, 20.346], [7.336, -0.278, 24.953], [0.787, -0.215, 20.342], [4.752, 8.471, 23.853], [9.611, 7.311, 17.789], [3.379, 1.473, 25.342], [3.099, 6.838, 21.278], [8.58, 3.211, 23.365], [8.592, 3.126, 21.303], [0.946, 4.973, 25.378], [1.414, 3.278, 16.575], [3.386, 8.473, 25.325], [4.577, 3.333, 19.673], [0.609, -0.276, 23.57], [3.328, -0.267, 23.375], [5.762, 5.311, 19.985], [4.563, 5.053, 21.657], [2.084, 3.217, 24.96], [8.629, 1.472, 25.333], [1.967, 6.484, 19.561], [0.62, 6.72, 23.561], [1.997, 3.443, 19.468], [8.592, 6.722, 23.36], [9.005, -0.514, 20.468], [0.669, 5.011, 20.08], [9.569, 0.914, 19.011], [0.945, 8.467, 25.377], [10.047, 3.263, 19.744], [9.835, 4.973, 21.739], [4.627, 8.342, 21.716], [4.044, 1.294, 15.52], [1.325, 4.876, 12.815], [6.814, 5.268, 12.176], [2.947, 6.663, 17.602], [2.637, 6.022, 13.331], [10.42, 4.237, 16.464], [6.909, -0.325, 20.313], [3.087, 9.68, 16.865], [0.664, 5.567, 17.535], [9.17, 2.864, 16.54], [9.443, 0.684, 14.669], [6.433, 5.048, 18.122], [5.281, 0.162, 16.643], [4.129, -0.269, 19.976], [7.41, 3.722, 17.318], [4.154, 7.627, 13.834], [3.547, 4.693, 17.45], [7.093, 2.459, 18.539], [10.126, -0.241, 16.418], [9.669, 1.407, 21.599], [4.676, 1.446, 17.969], [4.428, 6.902, 19.496], [4.176, 8.838, 11.496], [1.679, 1.283, 18.245], [0.606, 1.56, 19.676], [5.646, 9.422, 17.916], [3.144, 10.132, 13.503], [1.378, 9.55, 16.326], [8.848, 5.1, 17.317]]}, "run_times": ["melt and quench of 2 cells with the learned potential PET-MAD, 64 runs (174 atoms): 2,205 to 5,605 s each on 4 vCPUs (AMD EPYC, Intel Xeon).", "r²SCAN relaxation, 128 runs (174 atoms): 479 to 16,549 s each on 16 vCPUs (AMD EPYC, Intel Xeon).", "HSE06 single point, 4 runs (174 atoms): 662 to 1,140 s each on 16 vCPUs (AMD EPYC, Intel Xeon)."]}